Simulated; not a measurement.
{"formula": "Cr2Ru5Ir", "space_group": "Amm2", "property": "orbital make-up of the electronic states", "method": {"name": "r²SCAN, with Löwdin's projections of the states", "program": "our DFT code", "known_error": "In our tests on 61 crystals, our DFT code and VASP agreed within 0.05 eV on a centre and 1 point on a share nine times in ten, but another choice of orbitals often changes a share by 10 to 60% of itself, and typically moves a centre by 0.1 eV, or by 0.3 for an early metal's d and 0.7 for a metal's p."}, "notes": ["Our DFT code projects the states on free atoms' orbitals, made orthogonal by Löwdin's method, and our own script averages over energy, so counts and shares are approximate.", "A shell's centre is the mean energy of the middle 80% of its filled states, over all its element's atoms, and its marks are the means around their 10% and 90% points. Its count includes its share of the bonds, so a formally empty shell has one too.", "Energies are from the Fermi level, and states are counted down to −12 eV, or −17 for Cr 3d. A shell may have gaps between its marks, so its centre is a mean and needn't be a level. Weight in a distant band can pull a mark far out, and the centre too.", "Densities of states are of both spins, and are converged to about 5%, except beside narrow peaks and in dips. Those at the Fermi level are averaged over about 0.1 eV, so beside a steep edge they take in its tail.", "The rest of the states lies in shells that aren't named, such as most elements' outer s, or in no orbital, as between the atoms. Most metals' empty p shells aren't projected on, so their neighbours' counts and shares take in part of that weight.", "These states are calculated without spin–orbit coupling, which would split Ir 5d.", "The remaining notes are on the crystal's structure and ground state.", "r²SCAN puts the magnetic metals Cr, Fe and Co too low in energy beside many of their compounds, so one that has been made can seem unstable, most of all where that element is among its competing phases.", "r²SCAN can give a metal moments that are too large, or that the real one lacks, and can choose the wrong order."], "structure": {"cell": {"a": 4.272, "b": 5.395, "c": 9.356}, "sites": [["Cr", "2a", 0, 0, 0], ["Cr", "2b", 0.5, 0, 0.3337], ["Ru", "2a", 0, 0, 0.4998], ["Ru", "4d", 0, 0.247, 0.2512], ["Ru", "4e", 0.5, 0.2474, 0.0843], ["Ir", "2b", 0.5, 0, 0.8356]], "relaxed_in": "r²SCAN", "starting_structure": "a calculated one from the Open Quantum Materials Database"}, "values": {"filled_shells": {"Cr 3d": {"electrons_per_atom": 4.9, "centre_eV": -2.28, "lower_mark_eV": -5.0, "upper_mark_eV": -0.5}, "Ru 4d": {"electrons_per_atom": 7.2, "centre_eV": -3.04, "lower_mark_eV": -5.4, "upper_mark_eV": -0.8}, "Ir 5d": {"electrons_per_atom": 7.8, "centre_eV": -3.75, "lower_mark_eV": -5.7, "upper_mark_eV": -1.1}}, "states_at_the_fermi_level_per_eV_per_atom": 0.57, "mean_states_per_eV_per_atom_in_ranges_from_the_fermi_level": {"−1.5 to 0 eV": 1.14, "−0.3 to 0 eV": 0.62, "0 to 0.3 eV": 0.7, "0 to 1.5 eV": 0.89}, "shares_at_the_fermi_level_percent": {"Ru 4d": 58, "Cr 3d": 22, "Ir 5d": 8, "the rest": 11}, "states_at_the_fermi_level_per_eV_per_atom_of_its_element": {"Cr 3d": 0.51, "Ru 4d": 0.53, "Ir 5d": 0.36}}, "ground_state": {"method": "r²SCAN", "program": "our DFT code", "energy_above_hull_meV_per_atom": 30, "magnetic_order": "ferrimagnetic"}, "notes_on_the_results": {"notes": ["Within 1.5 eV of the Fermi level the density of states, per eV and atom and averaged over about 0.1 eV, is highest (1.48) at −1.35 eV. Within 1.5 eV of the Fermi level it is lowest (0.51) at −0.05 eV."]}, "run_times": {"this_property": ["Our DFT code, r²SCAN single point with density of states (8 atoms, 8×8×8 k-mesh, 2,940-point k-mesh for the density of states, spin-polarised): 1.9 min on 16 vCPUs (AMD EPYC)."]}}